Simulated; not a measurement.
{"pair": "Lu–Tl", "atomic_numbers": [71, 81], "series": ["Short-range repulsion between Lu and another atom", "Short-range repulsion between Tl and another atom"], "about": "The energy of two neutral atoms as they're pushed together, over that of the separate atoms in the same method. It sets how an ion scatters and slows in plasma etching, sputtering and implantation. Each value is that of the lowest electronic state found with the nuclei at rest. A real collision can be too fast to stay in that state, and can eject electrons, and in a solid the neighbours change the last few eV.", "method": "All-electron calculations in PySCF, spin-unrestricted, with scalar relativity (spin-free X2C), Gaussian nuclei, density fitting and no spin–orbit coupling. The basis is Dyall's uncontracted all-electron triple-zeta one, to which we added even-tempered diffuse functions, and d and f functions in its gaps. It has no counterpoise correction. Of the functionals, r²SCAN is the main one, and only ωB97M-V has a term for dispersion.", "search": "At each distance r²SCAN searched the spins and the numbers of filled σ, π, δ and φ orbitals, in the like double-zeta basis, with real orbitals and the symmetry C2v. It moved one electron at a time, tried the neighbouring distances' configurations and orbitals, and tried opposite spins on the two atoms. The other methods ranked up to twelve of its configurations within 2 eV of its lowest, in that basis. Its own lowest few and each of theirs were then run in the triple-zeta basis, where each method gives its lowest. They all start from r²SCAN's orbitals, so they can miss a state that it puts higher or lacks, as where Hartree–Fock would part the two spins further, or slide into another of the same symmetry. No solution's stability was tested, so one may be a saddle point, and too high. For each free atom, up to eight within 2 eV were run in every method. A d-block atom was also run from every high-spin filling of its s and d orbitals, and of their hybrids. Under about 100 eV, Hartree–Fock then made a like search of its own for the pair, and gives the lower of its two results. MP2 and CCSD(T) weren't run on that search's states.", "correlated_methods": "CCSD(T) is unrestricted MP2 in the triple-zeta basis, plus the difference between CCSD(T) and MP2 in the double-zeta one, without its highest empty orbitals. For the pair it's the lowest over the configurations that are lowest in r²SCAN, ωB97M-V or MP2. A run with an amplitude over 0.6 has broken down, and isn't counted, for the pair or for an atom. CCSD(T) also needs the same Hartree–Fock determinant in both bases. So under 100 eV it isn't given where a jump in the difference between their MP2 correlation energies suggests otherwise, as at about 0.2% of points. MP2 and CCSD(T) correlate the outer 36 of the 152 electrons, and are given only at distances where a gap still lies between those and the rest. In MP2 tests of four heavy pairs that freeze shallow shells, that raised the repulsion by up to 4% at 20 to 110 eV, and by up to 16% at a few eV.", "formulas": "ZBL, Kr–C and Molière aren't calculations of this pair. They're the general screened Coulomb formulas that simulators of sputtering and implantation use, with the last two on Firsov's screening length, as in SDTrimSP's manual (Mutzke et al., report IPP 2019-02).", "numerical_checks": "A sample of 89 pairs was searched again, about twice as widely. Atoms with open d shells are the hardest to search, and there is one such atom in 39 of those pairs, and two in 14. Of the sample's 1845 distances, the second search was over 0.05 eV lower at 5 (at worst by 0.08 eV, for Mg–La at 2.2 Å, or 4% of its energy of 2.11 eV), and the first at 4 (at worst by 0.12 eV, for Br–Zr at 2 Å, or 7.1% of its energy of -1.67 eV). At 24 test geometries of 12 pairs, a much finer grid, exact integrals on the same density, and dropping fewer nearly dependent functions each moved r²SCAN's repulsion by at most 0.004 eV, and at most 0.7%.", "lab_check": "This sort of pair hasn't been checked against measurements, which we have only for pairs of noble gases. Pairs of noble gases missed our check against 26 curves of 14 pairs, which were fitted to the scattering of fast beams between 1954 and 1974, and mostly come from one review (Leonas, Sov. Phys. Usp. 15, 266 (1973)). At the middles of those curves, from 0.4 to 78 eV, r²SCAN's closest approach is off by a mean 5.4% (the mark was 5%, the signed mean is +3.7% and the worst 13%), CCSD(T)'s by 5.4% and the ZBL formula's by 9.7%. In its changes between pairs, of a mean 0.61 Å, r²SCAN is off by 21% (the mark was a third), with the right sign in 219 of the 222 over 0.1 Å.", "doubts": ["All the methods lack spin–orbit coupling, which is strong in Tl. In rough tests of six pairs with W, Pt, Pb or Bi (smeared r²SCAN without spin, in the double-zeta basis), it raised the repulsion by 8 to 48% at 2 to 5 eV, and moved it by up to 5% near 35 eV, and by at most 0.6% over 200 eV. So the last few eV are probably too low, and the free atom's spin needn't be the real one's."], "free_atoms_in_r²SCAN": {"Lu": {"spin": 1, "highest_filled_level_eV": -2.62}, "Tl": {"spin": 1, "highest_filled_level_eV": -2.89}}, "energies_eV": [{"distance_Å": 0.45, "r²SCAN": 7623.3, "LDA": 7605.3, "PBE0": 7617.4, "ωB97M-V": 7622.3, "Hartree–Fock": 7623.9, "ZBL": 8864.0, "Kr–C": 7268.4, "Molière": 9329.1}, {"distance_Å": 0.5, "r²SCAN": 5358.0, "LDA": 5343.2, "PBE0": 5354.0, "ωB97M-V": 5357.9, "Hartree–Fock": 5360.1, "ZBL": 6347.3, "Kr–C": 5119.8, "Molière": 6755.4}, {"distance_Å": 0.6, "r²SCAN": 2725.3, "LDA": 2715.9, "PBE0": 2722.8, "ωB97M-V": 2725.4, "Hartree–Fock": 2723.3, "ZBL": 3431.6, "Kr–C": 2680.0, "Molière": 3654.0}, {"distance_Å": 0.7, "r²SCAN": 1501.2, "LDA": 1494.1, "PBE0": 1499.6, "ωB97M-V": 1501.6, "Hartree–Fock": 1501.1, "ZBL": 1956.4, "Kr–C": 1478.7, "Molière": 2035.6}, {"distance_Å": 0.8, "r²SCAN": 865.1, "LDA": 859.7, "PBE0": 864.4, "ωB97M-V": 866.1, "Hartree–Fock": 866.9, "ZBL": 1161.1, "Kr–C": 846.2, "Molière": 1158.0}, {"distance_Å": 0.9, "r²SCAN": 516.2, "LDA": 512.1, "PBE0": 516.1, "ωB97M-V": 517.4, "Hartree–Fock": 519.1, "MP2": 514.9, "CCSD(T)": 516.8, "ZBL": 711.8, "Kr–C": 496.9, "Molière": 669.3}, {"distance_Å": 1.0, "r²SCAN": 318.5, "LDA": 315.3, "PBE0": 318.8, "ωB97M-V": 319.9, "Hartree–Fock": 322.0, "MP2": 317.3, "CCSD(T)": 319.5, "ZBL": 448.6, "Kr–C": 297.3, "Molière": 391.7}, {"distance_Å": 1.1, "r²SCAN": 202.6, "LDA": 199.9, "PBE0": 203.1, "ωB97M-V": 204.0, "Hartree–Fock": 206.1, "MP2": 201.7, "CCSD(T)": 203.7, "ZBL": 289.8, "Kr–C": 180.3, "Molière": 231.5}, {"distance_Å": 1.2, "r²SCAN": 131.9, "LDA": 129.6, "PBE0": 132.5, "ωB97M-V": 133.3, "Hartree–Fock": 135.4, "MP2": 131.3, "CCSD(T)": 133.1, "ZBL": 191.3, "Kr–C": 110.6, "Molière": 138.0}, {"distance_Å": 1.3, "r²SCAN": 87.31, "LDA": 85.34, "PBE0": 87.93, "ωB97M-V": 88.61, "Hartree–Fock": 90.69, "MP2": 86.98, "CCSD(T)": 88.57, "ZBL": 128.9, "Kr–C": 68.35, "Molière": 82.84}, {"distance_Å": 1.4, "r²SCAN": 58.49, "LDA": 56.71, "PBE0": 59.12, "ωB97M-V": 59.65, "Hartree–Fock": 61.69, "MP2": 58.24, "CCSD(T)": 59.54, "ZBL": 88.38, "Kr–C": 42.54, "Molière": 50.02}, {"distance_Å": 1.5, "r²SCAN": 39.53, "LDA": 37.68, "PBE0": 39.96, "ωB97M-V": 40.28, "Hartree–Fock": 42.49, "MP2": 39.04, "CCSD(T)": 40.17, "ZBL": 61.59, "Kr–C": 26.63, "Molière": 30.36}, {"distance_Å": 1.6, "r²SCAN": 26.65, "LDA": 24.99, "PBE0": 27.03, "ωB97M-V": 27.29, "Hartree–Fock": 29.6, "MP2": 26.22, "CCSD(T)": 27.18, "ZBL": 43.53, "Kr–C": 16.74, "Molière": 18.5}, {"distance_Å": 1.8, "r²SCAN": 11.89, "LDA": 10.58, "PBE0": 12.21, "ωB97M-V": 12.4, "Hartree–Fock": 14.3, "MP2": 11.61, "CCSD(T)": 12.27, "ZBL": 22.53, "Kr–C": 6.7, "Molière": 6.955}, {"distance_Å": 2.0, "r²SCAN": 4.781, "LDA": 3.75, "PBE0": 5.048, "ωB97M-V": 5.212, "Hartree–Fock": 6.703, "MP2": 4.614, "CCSD(T)": 5.065, "ZBL": 12.1, "Kr–C": 2.715, "Molière": 2.647}, {"distance_Å": 2.2, "r²SCAN": 1.255, "LDA": 0.432, "PBE0": 1.471, "ωB97M-V": 1.646, "Hartree–Fock": 2.78, "MP2": 1.205, "CCSD(T)": 1.48, "ZBL": 6.681, "Kr–C": 1.112, "Molière": 1.017}, {"distance_Å": 2.4, "r²SCAN": -0.473, "LDA": -1.146, "PBE0": -0.3, "ωB97M-V": -0.094, "Hartree–Fock": 0.733, "MP2": -0.374, "CCSD(T)": -0.281, "ZBL": 3.763, "Kr–C": 0.459, "Molière": 0.394}, {"distance_Å": 2.6, "r²SCAN": -1.247, "LDA": -1.819, "PBE0": -1.111, "ωB97M-V": -0.871, "Hartree–Fock": -0.288, "MP2": -1.02, "CCSD(T)": -1.076, "ZBL": 2.151, "Kr–C": 0.191, "Molière": 0.154}], "closest_approach": {"about": "The turning point of a head-on collision with that energy in the centre-of-mass frame, by interpolating each method's energies.", "values": [{"energy_eV": 1, "distance_Å": {"r²SCAN": 2.222, "LDA": 2.153, "PBE0": 2.241, "ωB97M-V": 2.258, "Hartree–Fock": 2.366, "MP2": 2.219, "CCSD(T)": 2.242, "ZBL": 2.88, "Kr–C": 2.224, "Molière": 2.204}, "formulas'_errors_in_%_of_r²SCAN's_distance": {"ZBL": 29.6, "Kr–C": 0.1, "Molière": -0.8}, "of_the_methods_but_Hartree–Fock": {"spread_in_%_of_r²SCAN's_distance": 4.7, "against_ZBL": "all stop the atoms closer together"}}, {"energy_eV": 3, "distance_Å": {"r²SCAN": 2.084, "LDA": 2.034, "PBE0": 2.097, "ωB97M-V": 2.107, "Hartree–Fock": 2.185, "MP2": 2.077, "CCSD(T)": 2.098, "ZBL": 2.48, "Kr–C": 1.978, "Molière": 1.974}, "formulas'_errors_in_%_of_r²SCAN's_distance": {"ZBL": 19.0, "Kr–C": -5.1, "Molière": -5.3}, "of_the_methods_but_Hartree–Fock": {"spread_in_%_of_r²SCAN's_distance": 3.5, "against_ZBL": "all stop the atoms closer together"}}, {"energy_eV": 10, "distance_Å": {"r²SCAN": 1.841, "LDA": 1.812, "PBE0": 1.848, "ωB97M-V": 1.852, "Hartree–Fock": 1.897, "MP2": 1.835, "CCSD(T)": 1.849, "ZBL": 2.063, "Kr–C": 1.712, "Molière": 1.725}, "formulas'_errors_in_%_of_r²SCAN's_distance": {"ZBL": 12.1, "Kr–C": -7.0, "Molière": -6.3}, "of_the_methods_but_Hartree–Fock": {"spread_in_%_of_r²SCAN's_distance": 2.2, "against_ZBL": "all stop the atoms closer together"}}, {"energy_eV": 30, "distance_Å": {"r²SCAN": 1.57, "LDA": 1.556, "PBE0": 1.573, "ωB97M-V": 1.576, "Hartree–Fock": 1.596, "MP2": 1.566, "CCSD(T)": 1.575, "ZBL": 1.711, "Kr–C": 1.474, "Molière": 1.502}, "formulas'_errors_in_%_of_r²SCAN's_distance": {"ZBL": 9.0, "Kr–C": -6.1, "Molière": -4.3}, "of_the_methods_but_Hartree–Fock": {"spread_in_%_of_r²SCAN's_distance": 1.3, "against_ZBL": "all stop the atoms closer together"}}, {"energy_eV": 100, "distance_Å": {"r²SCAN": 1.267, "LDA": 1.262, "PBE0": 1.268, "ωB97M-V": 1.27, "Hartree–Fock": 1.275, "MP2": 1.266, "CCSD(T)": 1.27, "ZBL": 1.367, "Kr–C": 1.221, "Molière": 1.263}, "formulas'_errors_in_%_of_r²SCAN's_distance": {"ZBL": 7.9, "Kr–C": -3.6, "Molière": -0.3}, "of_the_methods_but_Hartree–Fock": {"spread_in_%_of_r²SCAN's_distance": 0.7, "against_ZBL": "all stop the atoms closer together"}}, {"energy_eV": 300, "distance_Å": {"r²SCAN": 1.013, "LDA": 1.011, "PBE0": 1.013, "ωB97M-V": 1.014, "Hartree–Fock": 1.015, "MP2": 1.012, "CCSD(T)": 1.014, "ZBL": 1.092, "Kr–C": 0.998, "Molière": 1.051}, "formulas'_errors_in_%_of_r²SCAN's_distance": {"ZBL": 7.8, "Kr–C": -1.5, "Molière": 3.7}, "of_the_methods_but_Hartree–Fock": {"spread_in_%_of_r²SCAN's_distance": 0.3, "against_ZBL": "all stop the atoms closer together"}}, {"energy_eV": 1000, "distance_Å": {"r²SCAN": 0.773, "LDA": 0.772, "PBE0": 0.773, "ωB97M-V": 0.773, "Hartree–Fock": 0.773, "ZBL": 0.83, "Kr–C": 0.77, "Molière": 0.827}, "formulas'_errors_in_%_of_r²SCAN's_distance": {"ZBL": 7.4, "Kr–C": -0.5, "Molière": 6.9}, "of_the_methods_but_Hartree–Fock": {"spread_in_%_of_r²SCAN's_distance": 0.2, "against_ZBL": "all stop the atoms closer together"}}, {"energy_eV": 3000, "distance_Å": {"r²SCAN": 0.585, "LDA": 0.584, "PBE0": 0.585, "ωB97M-V": 0.585, "Hartree–Fock": 0.585, "ZBL": 0.623, "Kr–C": 0.582, "Molière": 0.633}, "formulas'_errors_in_%_of_r²SCAN's_distance": {"ZBL": 6.5, "Kr–C": -0.5, "Molière": 8.2}, "of_the_methods_but_Hartree–Fock": {"spread_in_%_of_r²SCAN's_distance": 0.1, "against_ZBL": "all stop the atoms closer together"}}]}, "momentum_transfer_cross_section": {"about": "The classical scattering integral of 1 − cos θ over the impact area, at that energy in the centre-of-mass frame, by our own quadrature. A calculated curve counts only where it's positive, so the pair's attraction is left out. The nuclear stopping is the energy that the moving atom loses to one at rest, integrated over the impact area, and so is that area times half its loss in a head-on collision. It's for the elements' mean masses, and leaves out electronic stopping.", "values": [{"energy_eV": 100, "area_Å²": {"r²SCAN": 5.78, "LDA": 5.72, "PBE0": 5.79, "ωB97M-V": 5.81, "Hartree–Fock": 5.87, "MP2": 5.77, "CCSD(T)": 5.81, "ZBL": 6.69, "Kr–C": 5.23, "Molière": 5.54}, "formulas'_errors_in_%_of_r²SCAN's_area": {"ZBL": 15.8, "Kr–C": -9.5, "Molière": -4.2}, "nuclear_stopping": {"Lu on Tl": {"energy_in_the_laboratory_eV": 186, "eV_Å²": {"r²SCAN": 533.0, "ZBL": 617.0}}, "Tl on Lu": {"energy_in_the_laboratory_eV": 217, "eV_Å²": {"r²SCAN": 623.0, "ZBL": 721.0}}}}, {"energy_eV": 300, "area_Å²": {"r²SCAN": 3.75, "LDA": 3.73, "PBE0": 3.75, "ωB97M-V": 3.76, "Hartree–Fock": 3.77, "MP2": 3.74, "CCSD(T)": 3.76, "ZBL": 4.33, "Kr–C": 3.57, "Molière": 3.91}, "formulas'_errors_in_%_of_r²SCAN's_area": {"ZBL": 15.7, "Kr–C": -4.6, "Molière": 4.3}, "nuclear_stopping": {"Lu on Tl": {"energy_in_the_laboratory_eV": 557, "eV_Å²": {"r²SCAN": 1040.0, "ZBL": 1200.0}}, "Tl on Lu": {"energy_in_the_laboratory_eV": 650, "eV_Å²": {"r²SCAN": 1210.0, "ZBL": 1400.0}}}}, {"energy_eV": 1000, "area_Å²": {"r²SCAN": 2.22, "LDA": 2.21, "PBE0": 2.22, "ωB97M-V": 2.22, "Hartree–Fock": 2.22, "ZBL": 2.56, "Kr–C": 2.19, "Molière": 2.49}, "formulas'_errors_in_%_of_r²SCAN's_area": {"ZBL": 15.5, "Kr–C": -1.2, "Molière": 12.4}, "nuclear_stopping": {"Lu on Tl": {"energy_in_the_laboratory_eV": 1856, "eV_Å²": {"r²SCAN": 2050.0, "ZBL": 2360.0}}, "Tl on Lu": {"energy_in_the_laboratory_eV": 2168, "eV_Å²": {"r²SCAN": 2390.0, "ZBL": 2760.0}}}}, {"energy_eV": 3000, "area_Å²": {"r²SCAN": 1.3, "LDA": 1.3, "PBE0": 1.3, "ωB97M-V": 1.3, "Hartree–Fock": 1.3, "ZBL": 1.49, "Kr–C": 1.3, "Molière": 1.52}, "formulas'_errors_in_%_of_r²SCAN's_area": {"ZBL": 14.4, "Kr–C": -0.5, "Molière": 16.9}, "nuclear_stopping": {"Lu on Tl": {"energy_in_the_laboratory_eV": 5568, "eV_Å²": {"r²SCAN": 3600.0, "ZBL": 4120.0}}, "Tl on Lu": {"energy_in_the_laboratory_eV": 6504, "eV_Å²": {"r²SCAN": 4210.0, "ZBL": 4820.0}}}}]}, "electronic_states": {"about": "In r²SCAN. The screening is the energy as a share of the bare nuclei's repulsion. The spin is the excess of electrons with one spin over those with the other, or 2S. Where S² is well over S(S + 1), the determinant mixes several spin states, and its spin needn't be the true ground state's. Other methods' spins are given where their lowest configuration's differs. A dipole is positive if the second atom's end is. The next configuration's energy is over the lowest's, and is given only where one that was run lies within 1 eV. It has to differ in its numbers of σ, π, δ or φ electrons, or of doubly filled orbitals.", "values": [{"distance_Å": 0.45, "screening": 0.0414, "electrons": "50 σ, 64 π, 30 δ, 8 φ", "spin": 2, "S²": 2.03, "highest_filled_level_eV": -3.66, "dipole_D": -2.65, "next_configuration_eV": 0.12, "starts_tried": 18}, {"distance_Å": 0.5, "screening": 0.0324, "electrons": "51 σ, 64 π, 29 δ, 8 φ", "spin": 2, "S²": 2.01, "highest_filled_level_eV": -3.61, "dipole_D": -3.11, "next_configuration_eV": 0.87, "starts_tried": 23}, {"distance_Å": 0.6, "screening": 0.0197, "electrons": "51 σ, 64 π, 29 δ, 8 φ", "spin": 2, "S²": 2.01, "highest_filled_level_eV": -3.48, "dipole_D": -3.98, "spin_in_other_methods": {"LDA": 0, "PBE0": 0, "ωB97M-V": 0}, "next_configuration_eV": 0.33, "starts_tried": 21}, {"distance_Å": 0.7, "screening": 0.0127, "electrons": "52 σ, 64 π, 28 δ, 8 φ", "spin": 0, "S²": 0.0, "highest_filled_level_eV": -4.47, "dipole_D": -7.67, "next_configuration_eV": 0.14, "starts_tried": 18}, {"distance_Å": 0.8, "screening": 0.00836, "electrons": "52 σ, 63 π, 29 δ, 8 φ", "spin": 2, "S²": 2.01, "highest_filled_level_eV": -4.15, "dipole_D": -5.25, "spin_in_other_methods": {"LDA": 0, "PBE0": 0, "ωB97M-V": 0}, "next_configuration_eV": 0.04, "starts_tried": 20}, {"distance_Å": 0.9, "screening": 0.00561, "electrons": "52 σ, 63 π, 29 δ, 8 φ", "spin": 2, "S²": 2.01, "highest_filled_level_eV": -4.09, "dipole_D": -5.0, "spin_in_other_methods": {"ωB97M-V": 0, "MP2": 0, "CCSD(T)": 0}, "next_configuration_eV": 0.19, "starts_tried": 18}, {"distance_Å": 1.0, "screening": 0.00385, "electrons": "52 σ, 63 π, 29 δ, 8 φ", "spin": 2, "S²": 2.01, "highest_filled_level_eV": -4.06, "dipole_D": -4.93, "spin_in_other_methods": {"Hartree–Fock": 4}, "next_configuration_eV": 0.28, "starts_tried": 20}, {"distance_Å": 1.1, "screening": 0.00269, "electrons": "52 σ, 63 π, 29 δ, 8 φ", "spin": 2, "S²": 2.01, "highest_filled_level_eV": -4.12, "dipole_D": -4.73, "spin_in_other_methods": {"Hartree–Fock": 4}, "next_configuration_eV": 0.07, "starts_tried": 24}, {"distance_Å": 1.2, "screening": 0.00191, "electrons": "53 σ, 62 π, 29 δ, 8 φ", "spin": 4, "S²": 6.01, "highest_filled_level_eV": -4.18, "dipole_D": -0.98, "spin_in_other_methods": {"LDA": 2, "ωB97M-V": 2, "CCSD(T)": 2}, "next_configuration_eV": 0.13, "starts_tried": 21}, {"distance_Å": 1.3, "screening": 0.00137, "electrons": "53 σ, 62 π, 29 δ, 8 φ", "spin": 4, "S²": 6.01, "highest_filled_level_eV": -3.97, "dipole_D": -1.59, "spin_in_other_methods": {"LDA": 2, "ωB97M-V": 2, "CCSD(T)": 2}, "next_configuration_eV": 0.21, "starts_tried": 22}, {"distance_Å": 1.4, "screening": 0.000989, "electrons": "53 σ, 62 π, 29 δ, 8 φ", "spin": 4, "S²": 6.01, "highest_filled_level_eV": -3.7, "dipole_D": -2.05, "spin_in_other_methods": {"LDA": 2, "ωB97M-V": 2, "MP2": 2, "CCSD(T)": 2}, "next_configuration_eV": 0.19, "starts_tried": 22}, {"distance_Å": 1.5, "screening": 0.000716, "electrons": "53 σ, 62 π, 29 δ, 8 φ", "spin": 4, "S²": 6.01, "highest_filled_level_eV": -3.43, "dipole_D": -2.31, "spin_in_other_methods": {"LDA": 2, "PBE0": 2, "ωB97M-V": 2, "MP2": 2, "CCSD(T)": 2}, "next_configuration_eV": 0.04, "starts_tried": 22}, {"distance_Å": 1.6, "screening": 0.000515, "electrons": "54 σ, 62 π, 28 δ, 8 φ", "spin": 2, "S²": 2.02, "highest_filled_level_eV": -4.27, "dipole_D": -0.78, "spin_in_other_methods": {"Hartree–Fock": 4}, "next_configuration_eV": 0.17, "starts_tried": 25}, {"distance_Å": 1.8, "screening": 0.000258, "electrons": "54 σ, 62 π, 28 δ, 8 φ", "spin": 2, "S²": 2.03, "highest_filled_level_eV": -4.25, "dipole_D": -0.75, "next_configuration_eV": 0.36, "starts_tried": 22}, {"distance_Å": 2.0, "screening": 0.000115, "electrons": "54 σ, 62 π, 28 δ, 8 φ", "spin": 2, "S²": 2.06, "highest_filled_level_eV": -4.28, "dipole_D": -0.81, "next_configuration_eV": 0.59, "starts_tried": 20}, {"distance_Å": 2.2, "screening": 3.33e-05, "electrons": "54 σ, 62 π, 28 δ, 8 φ", "spin": 2, "S²": 2.1, "highest_filled_level_eV": -4.36, "dipole_D": -1.09, "next_configuration_eV": 0.89, "starts_tried": 18}, {"distance_Å": 2.4, "screening": -1.37e-05, "electrons": "54 σ, 62 π, 28 δ, 8 φ", "spin": 2, "S²": 2.12, "highest_filled_level_eV": -4.21, "dipole_D": -1.41, "next_configuration_eV": 0.9, "starts_tried": 18}, {"distance_Å": 2.6, "screening": -3.92e-05, "electrons": "54 σ, 62 π, 28 δ, 8 φ", "spin": 2, "S²": 2.12, "highest_filled_level_eV": -3.97, "dipole_D": -1.65, "next_configuration_eV": 0.75, "starts_tried": 17}]}, "convergence_with_the_basis": [{"distance_Å": 0.6, "r²SCAN_eV": {"double_zeta": 2756.7, "triple_zeta": 2725.3, "quadruple_zeta": 2719.1}, "triple_over_quadruple_in_%": 0.2}, {"distance_Å": 1.0, "r²SCAN_eV": {"double_zeta": 325.6, "triple_zeta": 318.5, "quadruple_zeta": 316.1}, "triple_over_quadruple_in_%": 0.8}, {"distance_Å": 1.6, "r²SCAN_eV": {"double_zeta": 26.88, "triple_zeta": 26.65, "quadruple_zeta": 26.51}, "triple_over_quadruple_in_%": 0.5}, {"distance_Å": 2.0, "r²SCAN_eV": {"double_zeta": 4.841, "triple_zeta": 4.781, "quadruple_zeta": 4.764}, "triple_over_quadruple_in_%": 0.4}], "against_VASP": {"about": "How close VASP's PAW files can come. These are other runs than those above: r²SCAN without spin and with Fermi smearing of 0.3 eV, for the pair and its atoms, so that both codes treat spin and occupations alike. The values are free energies. VASP had its PBE-made files, a cubic box of 11 Å and the stated cutoff. Its error is against PySCF with all electrons, and includes those of its frozen cores, its overlapping spheres, its cutoff and its box, and that of PySCF's basis. The box's reached 3.5% in tests with Cs, at 3 eV. VASP's error is given as a percentage only where the all-electron repulsion is over 3 eV. A null is a run that didn't converge or finish, as VASP's may not where its spheres overlap far.", "values": [{"distance_Å": 1.2, "all_electrons_eV": 132.2, "VASP_eV": {"Lu_3 and Tl at 400 eV": 16.64, "Lu and Tl_d at 400 eV": 102.3, "Lu and Tl_sv_GW at 900 eV": 211.3}, "error_in_%": {"Lu_3 and Tl at 400 eV": -87.4, "Lu and Tl_d at 400 eV": -22.7, "Lu and Tl_sv_GW at 900 eV": 59.8}}, {"distance_Å": 1.3, "all_electrons_eV": 87.76, "VASP_eV": {"Lu_3 and Tl at 400 eV": 12.75, "Lu and Tl_d at 400 eV": 73.96, "Lu and Tl_sv_GW at 900 eV": 132.2}, "error_in_%": {"Lu_3 and Tl at 400 eV": -85.5, "Lu and Tl_d at 400 eV": -15.7, "Lu and Tl_sv_GW at 900 eV": 50.6}}, {"distance_Å": 1.4, "all_electrons_eV": 58.89, "VASP_eV": {"Lu_3 and Tl at 400 eV": 10.69, "Lu and Tl_d at 400 eV": 54.74, "Lu and Tl_sv_GW at 900 eV": 82.25}, "error_in_%": {"Lu_3 and Tl at 400 eV": -81.8, "Lu and Tl_d at 400 eV": -7.0, "Lu and Tl_sv_GW at 900 eV": 39.7}}, {"distance_Å": 1.5, "all_electrons_eV": 39.78, "VASP_eV": {"Lu_3 and Tl at 400 eV": 9.736, "Lu and Tl_d at 400 eV": 39.75, "Lu and Tl_sv_GW at 900 eV": 51.24}, "error_in_%": {"Lu_3 and Tl at 400 eV": -75.5, "Lu and Tl_d at 400 eV": -0.1, "Lu and Tl_sv_GW at 900 eV": 28.8}}, {"distance_Å": 1.6, "all_electrons_eV": 26.95, "VASP_eV": {"Lu_3 and Tl at 400 eV": 9.167, "Lu and Tl_d at 400 eV": 28.22, "Lu and Tl_sv_GW at 900 eV": 32.29}, "error_in_%": {"Lu_3 and Tl at 400 eV": -66.0, "Lu and Tl_d at 400 eV": 4.7, "Lu and Tl_sv_GW at 900 eV": 19.8}}, {"distance_Å": 1.8, "all_electrons_eV": 12.28, "VASP_eV": {"Lu_3 and Tl at 400 eV": 7.416, "Lu and Tl_d at 400 eV": 13.35, "Lu and Tl_sv_GW at 900 eV": 13.41}, "error_in_%": {"Lu_3 and Tl at 400 eV": -39.6, "Lu and Tl_d at 400 eV": 8.8, "Lu and Tl_sv_GW at 900 eV": 9.3}}, {"distance_Å": 2.0, "all_electrons_eV": 5.266, "VASP_eV": {"Lu_3 and Tl at 400 eV": 4.593, "Lu and Tl_d at 400 eV": 5.69, "Lu and Tl_sv_GW at 900 eV": 5.568}, "error_in_%": {"Lu_3 and Tl at 400 eV": -12.8, "Lu and Tl_d at 400 eV": 8.0, "Lu and Tl_sv_GW at 900 eV": 5.7}}, {"distance_Å": 2.2, "all_electrons_eV": 1.816, "VASP_eV": {"Lu_3 and Tl at 400 eV": 1.977, "Lu and Tl_d at 400 eV": 1.964, "Lu and Tl_sv_GW at 900 eV": 1.933}}, {"distance_Å": 2.4, "all_electrons_eV": 0.108, "VASP_eV": {"Lu_3 and Tl at 400 eV": 0.265, "Lu and Tl_d at 400 eV": 0.185, "Lu and Tl_sv_GW at 900 eV": 0.174}}]}, "run_times": ["a free atom's levels in PySCF, in r²SCAN and then Hartree–Fock, to choose its frozen core, 2 runs (1 atoms): 9 to 18 s each on 16 vCPUs (AMD EPYC).", "all-electron runs of a free atom in PySCF: a search of its configurations in r²SCAN, and then LDA, PBE0, ωB97M-V, Hartree–Fock, MP2 and CCSD(T), 2 runs (1 atoms): 54 to 147 s each on 16 vCPUs (AMD EPYC).", "all-electron runs of the pair at each distance in PySCF: a search of its configurations in r²SCAN, and then LDA, PBE0, ωB97M-V, Hartree–Fock, MP2 and CCSD(T) (2 atoms): 26,476 s on 32 vCPUs (AMD EPYC).", "a search of the pair's configurations, in all-electron Hartree–Fock in PySCF (2 atoms): 11,479 s on 32 vCPUs (AMD EPYC).", "all-electron runs of a free atom in PySCF, from each high-spin filling of its s and d orbitals: r²SCAN, LDA, PBE0, ωB97M-V, Hartree–Fock, MP2 and CCSD(T) (1 atoms): 289 s on 16 vCPUs (Intel Xeon).", "all-electron r²SCAN single points without spin in PySCF, of the pair and its atoms (2 atoms): 762 s on 16 vCPUs (AMD EPYC)."]}